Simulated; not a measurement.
{"formula": "K2MnV2O7", "space_group": "P-42_1m", "property": "electric field gradients and quadrupole couplings", "method": {"name": "r²SCAN+U (U = 1.7 eV on Mn and 1 eV on V)", "program": "dft", "known_error": "In our tests on 74 crystals, none a known magnet or with a U, 83 quadrupole couplings lay typically 10% from the measured ones, but small ones can be far off, and in four salts with nearly degenerate d orbitals Fe's Mössbauer splittings were mostly 1.6 to 3 times too large."}, "notes": ["The gradients are for atoms at rest. Vzz is the tensor's principal value of largest size. A coupling is the size of eQVzz/h, for the isotope's tabulated quadrupole moment Q (Stone, IAEA, INDC(NDS)-0833, 2021). A site's number counts its element's sites in the structure's order.", "The gradients are those of the magnetic state, whose order, uneven filling of the orbitals or slight distortion can give a site a gradient or an asymmetry that the structure's symmetry forbids. Where it makes a site's atoms differ, the largest is given. An NQR line leaves out the hyperfine field of that order, which would split it.", "The remaining notes are on the crystal's structure and ground state.", "In our tests on oxides of divalent Mn or Ni, the gap in r²SCAN with a U was mostly too narrow, by up to 1.8 eV.", "r²SCAN+U can choose the wrong magnetic order, or give one to a crystal that really has none."], "caution": "Some of these results are doubtful; see the notes after them.", "structure": {"cell": {"a": 8.607, "c": 5.527}, "sites": [["K", "4e", 0.1612, 0.6612, 0.4904], ["Mn", "2a", 0, 0, 0], ["V", "4e", 0.3597, 0.8597, 0.0566], ["O", "2c", 0, 0.5, 0.8401], ["O", "4e", 0.3549, 0.8549, 0.7582], ["O", "8f", 0.0877, 0.1852, 0.8215]], "relaxed_in": "r²SCAN+U (U = 1.7 eV on Mn and 1 eV on V)", "starting_structure": "a calculated one from the Materials Project"}, "values": {"sites": {"K": {"Vzz_1e21_V_per_m2": -1.37, "asymmetry": 0.02, "isotope": "39K", "quadrupole_coupling_size_MHz": 2.0, "highest_NQR_line_MHz": 0.999}, "Mn": {"Vzz_1e21_V_per_m2": 4.77, "asymmetry": 0.0, "isotope": "55Mn", "quadrupole_coupling_size_MHz": 38.1, "highest_NQR_line_MHz": 11.4}, "V": {"Vzz_1e21_V_per_m2": 3.55, "asymmetry": 0.73, "Vzz_axis": "towards a neighbouring O", "isotope": "51V", "quadrupole_coupling_size_MHz": 4.46, "highest_NQR_line_MHz": 0.903}, "O1": {"Vzz_1e21_V_per_m2": 3.87, "asymmetry": 0.04, "isotope": "17O", "quadrupole_coupling_size_MHz": 2.39, "highest_NQR_line_MHz": 0.718}, "O2": {"Vzz_1e21_V_per_m2": 1.76, "asymmetry": 0.6, "isotope": "17O", "quadrupole_coupling_size_MHz": 1.09, "highest_NQR_line_MHz": 0.308}, "O3": {"Vzz_1e21_V_per_m2": 2.15, "asymmetry": 0.97, "isotope": "17O", "quadrupole_coupling_size_MHz": 1.33, "highest_NQR_line_MHz": 0.353}}}, "ground_state": {"method": "r²SCAN+U", "program": "dft", "energy_above_hull_meV_per_atom": 0, "magnetic_order": "antiferromagnetic"}, "notes_on_the_results": {"notes": ["By Löwdin's projections, V's d orbitals hold 3.28 electrons, and dxy + dx²−y² − (dxz + dyz)/2 − dz² is +0.15, with z along the axis of Vzz. These counts move charge from anions to cations, so they compare only between sites with like neighbours, and to about 0.03 electron. A positive imbalance makes Vzz more positive, but uneven p orbitals, which aren't counted, often outweigh it.", "Where the asymmetry is near 1, Vzz's sign and axis say little."]}, "run_times": {"this_property": ["r²SCAN+U single point with electric field gradients (24 atoms, 90 k-points, spin-polarised): 30 s on 16 vCPUs (AMD EPYC).", "r²SCAN+U single point (24 atoms, 90 k-points, spin-polarised): 45 s on 16 vCPUs (AMD EPYC).", "Together these used 20 vCPU-minutes."]}}